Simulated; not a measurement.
{"formula": "La3Au7Ga4", "space_group": "C2/m", "property": "plasma frequency and Fermi velocity", "method": {"name": "r²SCAN", "program": "The DFT code and BoltzTraP2 26.3.1", "known_error": "In our tests on 28 metals, its plasma frequencies missed the measured ones by 13% in the median and were mostly too high, most of all in the magnets Fe and FeSn, at 1.7 and 2.6 times the measured."}, "notes": ["BoltzTraP2 interpolated the bands from 4212 irreducible k-points. The sums over the Fermi surface are at 300 K, without spin–orbit coupling. The plasma frequency is Drude's, unscreened. All electrons are taken to have one mean free path λ, which isn't calculated. Correlations that make electrons heavier are left out."], "values": {"plasma_frequency_eV": 3.34, "rms_fermi_velocity_1e5_m_per_s": 3.94, "resistivity_times_mean_free_path_1e-16_ohm_m2": 19.3, "lowest_plasma_frequency_eV": 2.71, "highest_plasma_frequency_eV": 4.03, "resistivity_times_mean_free_path_along_best_axis_1e-16_ohm_m2": 13.8, "resistivity_times_mean_free_path_along_worst_axis_1e-16_ohm_m2": 27.9}, "structure": {"cell": {"a": 16.594, "b": 4.493, "c": 9.584, "beta": 124.88}, "sites": [["La", "2a", 0, 0, 0], ["La", "4i", 0.3151, 0, 0.3144], ["Au", "2c", 0, 0, 0.5], ["Au", "4i", 0.1384, 0, 0.8731], ["Au", "4i", 0.3236, 0, 0.6923], ["Au", "4i", 0.4979, 0, 0.2699], ["Ga", "4i", 0.1298, 0, 0.4111], ["Ga", "4i", 0.3253, 0, 0.9647]], "relaxed_in": "r²SCAN", "starting_structure": "a calculated one from the Alexandria database"}, "ground_state": {"method": "r²SCAN", "program": "dft", "energy_above_hull_meV_per_atom": 51, "magnetic_order": "none"}, "notes_on_the_results": {"notes": ["The plasma frequency is 4.03 eV along b, 3.16 at 13° from [10−1] and 2.71 at 22° from [101], with a root mean square of 3.34. On their own k-mesh, these sums have 0.58 states per eV and atom at the Fermi level.", "The resistivity times λ is 13.8 × 10⁻¹⁶ Ω m² along b, 21.4 at 15° from a and 27.9 at 15° from the normal to the ab plane, with a harmonic mean of 19.3."]}, "run_times": {"this_property": ["r²SCAN single point with band energies, 14 runs (14 atoms, 144 k-points): from 17 s (bands at 85 k-points) to 2.7 min (bands at 843 k-points) on 16 vCPUs, summing to 16 min.", "BoltzTraP2, band interpolation and Boltzmann transport, 4 runs (14 atoms, 8 bands): from 3 s (85 irreducible k-points) to 10 s (1,412 irreducible k-points) on 4 vCPUs (Intel Xeon), summing to 21 s.", "BoltzTraP2, band interpolation and Boltzmann transport (14 atoms, 8 bands, 4,212 irreducible k-points): 47 s on 32 vCPUs (AMD EPYC).", "Together these used 4.6 vCPU-hours."]}}